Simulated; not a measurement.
{"property": "binding of a point defect to a dislocation", "host": "AlN", "host_structure": "wurtzite", "dislocation": "perfect basal screw dislocation", "burgers_vector": "1/3⟨11-20⟩, 3.11 Å long", "line": "⟨11-20⟩", "form": "shuffle set, in the middle of a six-membered ring (rings as seen along the line)", "defect": "Ga in place of Al", "series": ["Substitutes for Al, and its vacancy, at the perfect basal screw dislocation (shuffle set) in AlN, by defect", "Ga in place of Al at the dislocations of AlN, by dislocation"], "definition": "The defect's energy in the perfect crystal less that at its best place found at the core, each over the same cell without it, so that a positive value means attraction. The defect is defined by the atoms added and removed, and may take any shape. The main value has the Fermi level at the middle of each method's own gap, and on each side the charge that HSE06 makes stable there, among those found. The cores' own bands keep their filling.", "cell": "A periodic cell of 576 atoms, 12.4 Å long along the line, has two straight dislocations of opposite sign. Each lies 15 Å from the nearest other, and the cell was strained to cancel its mean stress, except along the line. They were begun undissociated, and the cell is too small for widely split partials. One dislocation takes the defect.", "method": "Plane-wave PAW DFT in our DFT code, at 0 K, with no vibrations or spin–orbit coupling. Every run has a cutoff of 330 eV (the middle of its fade, and below the program's default for many elements) and Gaussian smearing of 0.01 eV. r²SCAN relaxed the structures, at its own lattice. The values in HSE06 and a dielectric-dependent r²SCAN hybrid (23.6% exact exchange, which is 1/ε∞ in r²SCAN) are single points on those. Each supercell's energy follows our DFT code's search for lower electronic states, magnetic ones included. The reference is a perfect supercell of 576 atoms with the same length along the line. Forces are under 0.02 eV/Å, at the k-point (¼, ¼, ¼). Charged cells have Kumagai and Oba's correction, with r²SCAN's static permittivity (a mean of 8.2), and the two cells are aligned by the potential at the atoms farthest from the cores. A charge counts only where our own test finds its carriers bound to the defect, and not spread through the cell or along a core. A carrier that only a hybrid's own relaxation would trap is missed.", "search": "At the core the learned potential PET-MAD made 57 relaxations, from unlike sites and from random leaps. At each charge of the main search another learned potential relaxed 34 starts. DFT relaxed 16 structures: the lowest of those and some sites picked for their strain or bonding, and at other charges its own lowest and some with a bond opened. The perfect crystal was searched likewise, with 7 in DFT.", "known_errors": "This kind of calculation missed its small check against measurements. In Si, r²SCAN binds neutral O 44% and neutral B 90% more strongly than measured, and neutral Au 53% more weakly, though measurements average over sites. A weaker check of sites, mostly against images of nitride alloys, passed with 9 of 10: in eight cases in GaN, AlN and diamond (four from one experiment) r²SCAN puts the solute on the observed side of the core, as its size alone would, and in GaN it picks the dislocation that gathers more Al, but not the one that gathers more Mg. Binding energies in other hosts, and the charge levels, are unchecked. In 15 repeats, a cell with 1.8 times the atoms changed r²SCAN's binding by 0.025 eV (3%) on average, and by up to 0.08 eV (20%) for a charged dopant in GaAs. In 5, a longer line changed it by 0.016 eV (1%) on average. In 29 random cases, two searches from different seeds, one twice as wide and neither with exchanges of atoms, gave main values within 0.05 eV in 25. For a vacancy and an interstitial in SiC they differed by 0.6 and 0.7 eV (19 and 66%). In 6 cases the energy at some charge differed by over 0.1 eV, so the other charges and the levels are less sure. On 67 bindings in 14 semiconductors, r²SCAN in VASP differed by 0.024 eV (2%) on average, and at most by 0.18 eV (43%), for Cu in InP. That leaves out five in which VASP ended in another spin state, and those in which it gave no value. In 58 tests of r²SCAN, PBEsol and RPBE on small cells, these settings gave forces within 0.5% of those at 600 eV with the default cores.", "charge": {"at_the_core": 0, "in_the_perfect_crystal": 0}, "binding_energy_eV": {"r²SCAN": 0.24, "HSE06": 0.22, "dielectric-dependent r²SCAN hybrid": 0.22}, "agreement": "All find attraction. They span 0.02 eV, or 9% of their mean size.", "by_charge": {"+2": {"r²SCAN at the core": "leaves holes in a band", "r²SCAN in the perfect crystal": "leaves holes in a band"}, "0": {"r²SCAN at the core": "4 N at 1.97–2.08 Å, 0.0 μB", "r²SCAN in the perfect crystal": "4 N at 1.94–1.95 Å, 0.0 μB", "binding_eV": {"r²SCAN": 0.24, "HSE06": 0.22}}, "−1": {"r²SCAN at the core": "4 N at 1.94–2.40 Å, 1.0 μB", "r²SCAN in the perfect crystal": "leaves electrons in a band"}, "−2": {"r²SCAN at the core": "3 N at 2.01–2.49 Å, 0.0 μB", "r²SCAN in the perfect crystal": "3 N at 2.08–2.10 Å, 0.0 μB, and metastable, as freeing carriers to a band gains 1.03 eV"}}, "charge_levels": {"about": "Transitions between the charges that count, in eV above the perfect crystal's valence edge, so with no shallow, hydrogen-like ones. HSE06 has only the charges that r²SCAN makes stable in or near its gap, at the core or in the crystal. The core's are given only within the window in which the clean core stays neutral, as judged by the clean array's bands and by opening a bond to trap two carriers, with like trials of one. Here it's narrowed by a deeper trap, which separate runs found by relaxing a guest's charged form without the guest.", "r²SCAN": {"crystal's_gap": 4.91, "in_the_perfect_crystal": "none found", "window": [0.28, 4.6], "at_the_core": {"0/−2": 4.1}, "binding_eV_with_the_Fermi_level_at_the_window's_ends": [0.24, 1.24]}, "HSE06": {"crystal's_gap": 5.59, "in_the_perfect_crystal": "none found", "window": [0.27, 5.17], "at_the_core": {"0/−2": 4.7}, "binding_eV_with_the_Fermi_level_at_the_window's_ends": [0.22, 1.15]}}, "by_place": {"about": "r²SCAN's binding at each unlike place that it relaxed, with the charge 0 there and in the perfect crystal.", "columns": ["x from the core's middle (Å)", "y", "the clean site's volume (% over the crystal's)", "nearest atoms", "binding (eV)"], "rows": [[1.0, -0.8, 3.4, "4 N at 1.97–2.08 Å", 0.24], [-1.8, -0.8, 0.8, "4 N at 1.90–2.12 Å", 0.13], [-0.8, 1.7, 2.7, "4 N at 1.91–2.09 Å", 0.13], [1.9, 1.7, -0.3, "4 N at 1.93–2.00 Å", 0.1], [7.3, 6.6, 0.0, "4 N at 1.94–1.95 Å", 0.0, "between the dislocations"]]}, "structures_in_r²SCAN": {"about": "Of the main states. Atoms are given in Å from the guest, with z along the line, and at the core y normal to (0001). The crystal's nearest neighbours are 1.89 Å apart. A Löwdin charge depends on its basis, and suits only a comparison of the two places.", "clean_core": {"period_ang": 3.11, "in_6.21_ang_of_line": {"rings_of_3_4_5_or_7_atoms": {}, "atoms_without_their_four_usual_neighbours": {}}, "shortest_and_longest_bonds_ang": {"Al–N": [1.84, 2.08]}, "least_and_greatest_bond_angle_deg": [91, 133]}, "at_the_core": {"ang_from_the_core's_middle": 1.3, "clean_site's_Voronoi_volume_percent_over_the_crystal's": 3.4, "clean_site's_neighbours": {"N": 4}, "electron's_potential_energy_at_the_clean_site_over_the_far_atoms'_eV": -0.65, "nearest_atoms": "4 N at 1.97–2.08 Å", "ang_off_its_site": 0.01, "host_atoms_that_moved_over_0.3_bonds": 0, "Lowdin_charge_e": 0.86, "moment_added_to_the_cell_muB": 0.0, "atoms": ["Ga 0.00 0.00 0.00", "N 0.98 -0.60 1.59", "N 0.99 -0.61 -1.60", "N -1.76 -0.60 -0.83", "N -0.05 1.96 0.69", "Al -2.74 0.04 0.60", "Al 0.92 2.52 -0.87", "N -1.73 -0.58 2.31", "Al 0.95 -2.48 1.41", "Al 2.73 0.01 -1.37", "N 0.01 -3.06 -0.20", "N -0.05 1.90 -2.43", "Al -1.78 -2.48 -0.60", "Al -0.01 -0.01 -3.12", "Al -0.01 -0.01 3.13", "Al 0.95 -2.49 -1.71", "Al 2.74 0.01 1.75", "N -2.78 1.89 -0.03", "Al -1.79 2.52 1.40"]}, "in_the_perfect_crystal": {"nearest_atoms": "4 N at 1.94–1.95 Å", "ang_off_its_site": 0.01, "host_atoms_that_moved_over_0.3_bonds": 0, "Lowdin_charge_e": 0.85, "moment_added_to_the_cell_muB": 0.0, "relaxation_volume_from_the_cell's_pressure_ang3": 1.9, "atoms": ["Ga 0.00 0.00 0.00", "N -0.92 -0.62 -1.59", "N -0.92 -0.62 1.59", "N 1.84 -0.62 0.00", "N 0.00 1.95 0.00", "Al -0.90 2.49 1.56", "Al -0.90 2.50 -1.56", "Al 1.80 2.50 0.00", "Al -0.90 -2.51 -1.56", "Al 1.80 -2.51 0.00", "Al -0.90 -2.51 1.56", "N 0.00 -3.09 0.00", "Al 0.00 -0.01 3.12", "Al 0.00 -0.01 -3.12", "Al 2.70 -0.01 -1.56", "Al -2.70 -0.01 1.56", "Al 2.70 -0.01 1.56", "Al -2.70 -0.01 -1.56"]}}, "run_times": ["r²SCAN relaxation of the host alone in the dipole's cell, with a search for lower electronic states, in our DFT code (576 atoms): 324 s on 16 vCPUs (AMD EPYC).", "a search of a defect's sites and shapes, with the learned potential PET-MAD, 2 runs (576 atoms): 269 to 313 s each on 16 vCPUs (AMD EPYC).", "r²SCAN relaxation of the defect in the dipole's cell, with a search for lower electronic states, in our DFT code, 16 runs (576 atoms): 18 to 44 s each on one H100.", "relaxations with a learned potential, and not DFT, 8 runs (576 atoms): 5 to 16 s each on one shared H100.", "r²SCAN relaxation of the host after the guest has left, in the dipole's cell, with a search for lower electronic states, in our DFT code (576 atoms): 20 s on one H100.", "HSE06 single point of the defect in the dipole's cell, with a search for lower electronic states, in our DFT code, 3 runs (576 atoms): 31 to 33 s each on one H100.", "HSE06 single point of the host alone in the dipole's cell, with a search for lower electronic states, in our DFT code (576 atoms): 27 s on one H200.", "r²SCAN relaxation of carriers that the clean core traps, in the dipole's cell, with a search for lower electronic states, in our DFT code, 4 runs (576 atoms): 396 to 1,771 s each on 16 vCPUs (AMD EPYC, Intel Xeon).", "HSE06 single point of carriers that the clean core traps, in the dipole's cell, with a search for lower electronic states, in our DFT code (576 atoms): 1,418 s on 32 vCPUs (AMD EPYC).", "dielectric-dependent r²SCAN hybrid single point of the defect in the dipole's cell, with a search for lower electronic states, in our DFT code (576 atoms): 42 s on one H100.", "dielectric-dependent r²SCAN hybrid single point of the host alone in the dipole's cell, with a search for lower electronic states, in our DFT code (576 atoms): 50 s on one H200.", "r²SCAN relaxation of the host alone in the perfect supercell, with a search for lower electronic states, in our DFT code (576 atoms): 280 s on 16 vCPUs (AMD EPYC).", "r²SCAN relaxation of the defect in the perfect supercell, with a search for lower electronic states, in our DFT code, 7 runs (576 atoms): 18 to 35 s each on one H100.", "HSE06 single point of the defect in the perfect supercell, with a search for lower electronic states, in our DFT code, 2 runs (576 atoms): 31 to 32 s each on one H100.", "HSE06 single point of the host alone in the perfect supercell, with a search for lower electronic states, in our DFT code (576 atoms): 33 s on one H100.", "dielectric-dependent r²SCAN hybrid single point of the defect in the perfect supercell, with a search for lower electronic states, in our DFT code (576 atoms): 41 s on one H100.", "dielectric-dependent r²SCAN hybrid single point of the host alone in the perfect supercell, with a search for lower electronic states, in our DFT code (576 atoms): 37 s on one H200."]}